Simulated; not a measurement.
{"formula": "CaAg2Ga5", "space_group": "Immm", "property": "optical response and colour of a metal", "method": {"name": "r²SCAN", "program": "dft", "known_error": "In our tests on 21 metals, its reflectance near 633 nm missed the measured one by 4 percentage points in the median, but by 19 to 28 in copper, TiN and AuAl₂, and in an earlier test by 38 in VN."}, "notes": ["The spectrum is that of independent particles, without local fields or spin–orbit coupling. The free electrons' damping isn't calculated, but taken as 0.1 eV. The transitions between bands are smeared by 0.1 eV, and their lifetimes, which would smooth peaks and dips, are left out.", "A reflectance is a flat surface's at normal incidence, and the colour is that of its mirror reflection in daylight. They and ε are means over polarisations. The film is free-standing and has that mean ε, and the sunlight is AM1.5G. The sphere is far smaller than the wavelength, and a value for a range is a mean over photon energy.", "r²SCAN puts the filled d bands of Ag too high, so any transitions from them begin too low, in a true metal by some tenths of an eV.", "The lowest plasmon is taken as the first energy at which ε₁ rises through zero with an ε₂ under 2, or under 5 if that zero is sharp. The strongest peak of energy loss can lie far higher. Over 8 eV ε₁ often grazes zero, so the plasmon can be many eV wide, and another zero could have counted. Its energy hasn't been tested against measurement."], "structure": {"cell": {"a": 4.001, "b": 7.268, "c": 10.661}, "sites": [["Ca", "2a", 0, 0, 0], ["Ag", "4j", 0.5, 0, 0.2408], ["Ga", "2d", 0.5, 0, 0.5], ["Ga", "8l", 0, 0.187, 0.3716]], "relaxed_in": "r²SCAN", "starting_structure": "a guess, made by putting other elements into a known structure and scaling its cell"}, "values": {"unscreened_plasma_energy_of_free_electrons_eV": 5.21, "least_unscreened_plasma_energy_over_polarisations_eV": 4.79, "polarisation_of_plasmon_and_onset": "along a", "lowest_plasmon_eV": 12.3, "interband_onset_eV": null, "reflectance_percent": {"450 nm": 70, "550 nm": 72, "633 nm": 71, "650 nm": 71}, "permittivity_at_633_nm": {"ε1": -17, "ε2": 33}, "interband_ε2": {"0.5 eV": 71, "0.75 eV": 42, "1 eV": 50, "1.25 eV": 52, "1.5 eV": 45, "2 eV": 31, "3 eV": 12, "5 eV": 4.0}, "plasmonic_quality_−ε1/ε2_at_633_nm": 0.51, "colour_CIELAB": {"L*": 88, "a*": -1, "b*": 1, "C*": 1}, "sunlight_absorbed_by_an_opaque_piece_percent": 30, "daylight_through_a_10_nm_film_percent": 14, "width_of_hyperbolic_range_eV": 0.0, "absorption_of_a_small_sphere_in_water_um2_per_um3": {"400 to 700 nm": 11, "700 to 1350 nm": 3.0}, "mean_interband_ε2_from_800_to_2500_nm": 50}, "ground_state": {"method": "r²SCAN", "program": "dft", "energy_above_hull_meV_per_atom": 90, "magnetic_order": "none"}, "notes_on_the_results": {"notes": ["The free electrons' plasma energy is 5.21 eV (5.9 along a, 4.9 along b and 4.8 along c). The plasmon is given for light polarised along a, where the crystal conducts best. That polarisation's ε₁ first rises through zero at 0.90 eV, but with an ε₂ of 38 that is too damped to count as a plasmon. The lowest zero that is sharp, or has little loss, is the plasmon at 12.30 eV.", "Up to 8 eV, the mean ε₂ of the transitions between bands has a local peak of 54 at 1.2 eV. For light polarised along a, the ε₂ of the transitions between bands is already over 1 at 0.3 eV, the lowest energy that is looked at, so no onset is given. A clear window, in which it stays under 1 just above the plasmon, is looked for only where the plasmon lies under 5 eV.", "At 633 nm, depending on the polarisation, it reflects 72% along a, 67% along b and 75% along c, a contrast of 8 points.", "The absorption of a small sphere of it in water has no strong, clear peak between 0.5 and 5 eV, but rises to 109 μm² per μm³ by 5 eV. The sphere's plasmon needs ε₁ near −3.5 and a small ε₂.", "From 1.10 eV to 1.63 eV, ε₁ is negative for one polarisation and positive for another, and that is the widest of several such stretches. But to count as hyperbolic it has to be larger in size than ε₂ in both, and no such range is 0.05 eV wide. Within that stretch it comes nearest at 1.20 eV, where ε is −10 + 54i along a, 6.2 + 38i along b and −6.6 + 73i along c.", "The remaining notes are on the crystal's structure and ground state.", "The crystal's relaxation began in space group C2/m with 8 atoms in the primitive cell, and ended within 0.03 Å of the higher symmetry of space group Immm."]}, "run_times": {"this_property": ["r²SCAN single point with independent-particle optics (8 atoms, 384 k-points, 192-point k-mesh for the optics, 109 bands, k·p interpolation between the k-points): 1.9 min on 4 vCPUs (Intel Xeon)."]}}